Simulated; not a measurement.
{"series": "OH replaced by X (3.3 per nm², or 1/2 for each (1×1) cell of the unreconstructed face), on Si₀.₅Ge₀.₅(100), with OH on each dimer's Si and H on its Ge, on alternate sides of the row", "what_changes": "the halogen X", "about": "These values are gathered from the members' own records, and the series may have further members that aren't given here. A pair of members is compared in the methods that have both. The methods disagree on it if two put it in opposite orders, each by more than any stated margin, and it's otherwise too close to tell if one is within that margin. Signs are counted likewise. A percentage is null where the mean size is within the margin. Agreement between methods doesn't show that they're right.", "quantities": [{"quantity": "the mean energy of OH(surface) + HX(g) → X(surface) + H₂O(g), in eV", "methods_and_checks": ["r²SCAN+rVV10, on the lowest structures that a search on learned potentials and DFT's relaxations found. A mean or a change counts from the starting surface. RPBE, rev-vdW-DF2 and HSE06 are single points on the r²SCAN+rVV10 structures and lattice, and of those only rev-vdW-DF2 has dispersion. The cell keeps the untreated lattice, so a modified layer can be strained. Energies have no zero-point, thermal or spin–orbit terms, and none is a barrier. Against measurements, r²SCAN+rVV10 overbound atoms on metals by a mean 12% of their bonds (28% for halogens), where RPBE erred by 5%, and its shifts of levels were off by 38%. Both missed our marks. No binding energy was checked on a semiconductor."], "members": [{"member": "F", "note": "The added atoms lie on the surface, and break none of its back bonds.", "r²SCAN+rVV10": -0.4, "RPBE": -0.44, "rev-vdW-DF2": -0.38, "HSE06": -0.41}, {"member": "Cl", "note": "The added atoms lie on the surface, and break none of its back bonds.", "r²SCAN+rVV10": -0.22, "RPBE": -0.24, "rev-vdW-DF2": -0.24, "HSE06": -0.23}], "agreement": {"margin": 0.03, "all methods": {"on_each_member's_sign": {"agree": 2, "disagree": 0}, "on_each_pair's_order": {"agree": 1, "disagree": 0}}, "RPBE against r²SCAN+rVV10": {"on_each_member's_sign": {"agree": 2, "disagree": 0}, "on_each_pair's_order": {"agree": 1, "disagree": 0}, "mean_difference": -0.03, "mean_absolute_difference_as_percent_of_the_mean_size": 9.7, "mean_absolute_difference_in_changes_between_members_as_percent_of_their_mean_size": 11.1}, "rev-vdW-DF2 against r²SCAN+rVV10": {"on_each_member's_sign": {"agree": 2, "disagree": 0}, "on_each_pair's_order": {"agree": 1, "disagree": 0}, "mean_difference": 0.0, "mean_absolute_difference_as_percent_of_the_mean_size": 6.5, "mean_absolute_difference_in_changes_between_members_as_percent_of_their_mean_size": 22.2}, "HSE06 against r²SCAN+rVV10": {"on_each_member's_sign": {"agree": 2, "disagree": 0}, "on_each_pair's_order": {"agree": 1, "disagree": 0}, "mean_difference": -0.01, "mean_absolute_difference_as_percent_of_the_mean_size": 3.2, "mean_absolute_difference_in_changes_between_members_as_percent_of_their_mean_size": 0.0}}}, {"quantity": "the rise of the vacuum level over the slab's inside, in eV", "methods_and_checks": ["r²SCAN+rVV10, on the lowest structures that a search on learned potentials and DFT's relaxations found. A mean or a change counts from the starting surface. RPBE, rev-vdW-DF2 and HSE06 are single points on the r²SCAN+rVV10 structures and lattice, and of those only rev-vdW-DF2 has dispersion. The cell keeps the untreated lattice, so a modified layer can be strained. Energies have no zero-point, thermal or spin–orbit terms, and none is a barrier. Against measurements, r²SCAN+rVV10 overbound atoms on metals by a mean 12% of their bonds (28% for halogens), where RPBE erred by 5%, and its shifts of levels were off by 38%. Both missed our marks. No binding energy was checked on a semiconductor."], "members": [{"member": "F", "r²SCAN+rVV10": 1.02, "RPBE": 0.99, "rev-vdW-DF2": 0.99, "HSE06": 1.03}, {"member": "Cl", "r²SCAN+rVV10": 0.97, "RPBE": 0.95, "rev-vdW-DF2": 0.93, "HSE06": 0.98}], "agreement": {"margin": 0.03, "all methods": {"on_each_member's_sign": {"agree": 2, "disagree": 0}, "on_each_pair's_order": {"agree": 1, "disagree": 0}}, "RPBE against r²SCAN+rVV10": {"on_each_member's_sign": {"agree": 2, "disagree": 0}, "on_each_pair's_order": {"agree": 1, "disagree": 0}, "mean_difference": -0.025, "mean_absolute_difference_as_percent_of_the_mean_size": 2.5, "mean_absolute_difference_in_changes_between_members_as_percent_of_their_mean_size": 20.0}, "rev-vdW-DF2 against r²SCAN+rVV10": {"on_each_member's_sign": {"agree": 2, "disagree": 0}, "on_each_pair's_order": {"agree": 1, "disagree": 0}, "mean_difference": -0.035, "mean_absolute_difference_as_percent_of_the_mean_size": 3.5, "mean_absolute_difference_in_changes_between_members_as_percent_of_their_mean_size": 20.0}, "HSE06 against r²SCAN+rVV10": {"on_each_member's_sign": {"agree": 2, "disagree": 0}, "on_each_pair's_order": {"agree": 1, "disagree": 0}, "mean_difference": 0.01, "mean_absolute_difference_as_percent_of_the_mean_size": 1.0, "mean_absolute_difference_in_changes_between_members_as_percent_of_their_mean_size": 0.0}}}, {"quantity": "the energy to take off SiX(g), in eV", "methods_and_checks": ["r²SCAN+rVV10. Each value is one local removal from the lowest structure that a search found, with ligands from within 5 Å. What stays behind was only relaxed, so a value is an upper bound, and can jump by several eV between members with the atom that was within reach and how well its hole heals. All the methods share those structures, so their agreement doesn't make such a jump a trend in etching. None has been checked against a measurement. RPBE, rev-vdW-DF2 and HSE06 are single points on the r²SCAN+rVV10 structures and lattice, and of those only rev-vdW-DF2 has dispersion. The cell keeps the untreated lattice, so a modified layer can be strained. Energies have no zero-point, thermal or spin–orbit terms, and none is a barrier."], "members": [{"member": "F", "note": "Bonds cut: 3 Ge–Si. It had 1 of its 1 ligand already. For this product no atom was tried with its neighbours' ligands, which could cost less.", "r²SCAN+rVV10": 5.71, "RPBE": 4.54, "rev-vdW-DF2": 5.03, "HSE06": 5.52}, {"member": "Cl", "note": "Bonds cut: 3 Ge–Si. It had 1 of its 1 ligand already. For this product no atom was tried with its neighbours' ligands, which could cost less.", "r²SCAN+rVV10": 5.77, "RPBE": 4.53, "rev-vdW-DF2": 5.14, "HSE06": 5.53}], "agreement": {"margin": 0.03, "all methods": {"on_each_member's_sign": {"agree": 2, "disagree": 0}, "on_each_pair's_order": {"agree": 0, "disagree": 0, "too_close_to_tell": 1}}, "RPBE against r²SCAN+rVV10": {"on_each_member's_sign": {"agree": 2, "disagree": 0}, "on_each_pair's_order": {"agree": 0, "disagree": 0, "too_close_to_tell": 1}, "mean_difference": -1.2, "mean_absolute_difference_as_percent_of_the_mean_size": 21.0, "mean_absolute_difference_in_changes_between_members_as_percent_of_their_mean_size": 116.7}, "rev-vdW-DF2 against r²SCAN+rVV10": {"on_each_member's_sign": {"agree": 2, "disagree": 0}, "on_each_pair's_order": {"agree": 1, "disagree": 0}, "mean_difference": -0.655, "mean_absolute_difference_as_percent_of_the_mean_size": 11.4, "mean_absolute_difference_in_changes_between_members_as_percent_of_their_mean_size": 83.3}, "HSE06 against r²SCAN+rVV10": {"on_each_member's_sign": {"agree": 2, "disagree": 0}, "on_each_pair's_order": {"agree": 0, "disagree": 0, "too_close_to_tell": 1}, "mean_difference": -0.215, "mean_absolute_difference_as_percent_of_the_mean_size": 3.7, "mean_absolute_difference_in_changes_between_members_as_percent_of_their_mean_size": 83.3}}}, {"quantity": "the energy to take off GeX₄(g), in eV", "methods_and_checks": ["r²SCAN+rVV10. Each value is one local removal from the lowest structure that a search found, with ligands from within 5 Å. What stays behind was only relaxed, so a value is an upper bound, and can jump by several eV between members with the atom that was within reach and how well its hole heals. All the methods share those structures, so their agreement doesn't make such a jump a trend in etching. None has been checked against a measurement. RPBE, rev-vdW-DF2 and HSE06 are single points on the r²SCAN+rVV10 structures and lattice, and of those only rev-vdW-DF2 has dispersion. The cell keeps the untreated lattice, so a modified layer can be strained. Energies have no zero-point, thermal or spin–orbit terms, and none is a barrier."], "members": [{"member": "F", "note": "Bonds cut: 2 Ge–Ge, 1 Ge–Si, 1 Ge–H and 4 Si–F. It had none of its 4 ligands, and took 4 from other atoms.", "r²SCAN+rVV10": 9.3, "RPBE": 8.05, "rev-vdW-DF2": 8.74, "HSE06": 9.06}, {"member": "Cl", "note": "Bonds cut: 2 Ge–Ge, 1 Ge–Si, 1 Ge–H and 4 Si–Cl. It had none of its 4 ligands, and took 4 from other atoms.", "r²SCAN+rVV10": 8.18, "RPBE": 6.75, "rev-vdW-DF2": 7.63, "HSE06": 7.74}], "agreement": {"margin": 0.03, "all methods": {"on_each_member's_sign": {"agree": 2, "disagree": 0}, "on_each_pair's_order": {"agree": 1, "disagree": 0}}, "RPBE against r²SCAN+rVV10": {"on_each_member's_sign": {"agree": 2, "disagree": 0}, "on_each_pair's_order": {"agree": 1, "disagree": 0}, "mean_difference": -1.34, "mean_absolute_difference_as_percent_of_the_mean_size": 15.3, "mean_absolute_difference_in_changes_between_members_as_percent_of_their_mean_size": 16.1}, "rev-vdW-DF2 against r²SCAN+rVV10": {"on_each_member's_sign": {"agree": 2, "disagree": 0}, "on_each_pair's_order": {"agree": 1, "disagree": 0}, "mean_difference": -0.555, "mean_absolute_difference_as_percent_of_the_mean_size": 6.4, "mean_absolute_difference_in_changes_between_members_as_percent_of_their_mean_size": 0.9}, "HSE06 against r²SCAN+rVV10": {"on_each_member's_sign": {"agree": 2, "disagree": 0}, "on_each_pair's_order": {"agree": 1, "disagree": 0}, "mean_difference": -0.34, "mean_absolute_difference_as_percent_of_the_mean_size": 3.9, "mean_absolute_difference_in_changes_between_members_as_percent_of_their_mean_size": 17.9}}}]}